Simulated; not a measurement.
{"formula": "RbHg2InS4", "space_group": "I222", "property": "band gap", "method": {"name": "HSE06, without phonons or spin–orbit coupling, but for the values that name the coupling", "program": "dft", "known_error": "In our tests on 150 semiconductors to which it gave 1 to 4 eV, HSE06 missed the measured gap by 0.3 eV on average, and was up to about 1 eV too narrow in ionic ones."}, "notes": ["HSE06's band edges were sought on its k-mesh, at points where the ground state's bands lie at or near their edges, and where its own levels pointed to a narrower gap. So a place that symmetry doesn't fix is usually taken from those bands, and is only rough.", "The change that spin–orbit coupling makes to the gap is from HSE06 made self-consistent with it.", "Coordinates of k are in the reciprocal axes of the conventional cell."], "values": {"band_gap_eV": 2.71, "gap_type": "indirect", "valence_top_at": "near k = (0.5, 0, 0.01)", "conduction_bottom_at": "Γ", "least_direct_gap_eV": 2.88, "least_direct_gap_at": "Γ", "band_gap_with_spin_orbit_eV": 2.68, "least_direct_gap_with_spin_orbit_eV": 2.89}, "structure": {"cell": {"a": 6.673, "b": 7.804, "c": 8.542}, "sites": [["Rb", "2a", 0, 0, 0], ["Hg", "4j", 0, 0.5, 0.1835], ["In", "2c", 0, 0, 0.5], ["S", "8k", 0.2173, 0.181, 0.3316]], "relaxed_in": "r²SCAN+rVV10", "starting_structure": "a calculated one from the Alexandria database"}, "ground_state": {"method": "r²SCAN+rVV10", "program": "dft", "energy_above_hull_meV_per_atom": 14, "band_gap_eV": 2.02, "band_gap_with_spin_orbit_eV": 1.99, "magnetic_order": "none"}, "run_times": {"this_property": ["HSE06 single point with band energies, 2 runs (8 atoms): 8 s (3×3×3 k-mesh, bands at 1 k-point) and 15 s (45 k-points, bands at 6 k-points) on 16 vCPUs (AMD EPYC).", "HSE06+SOC single point with band energies (8 atoms, 3×3×3 k-mesh, bands at 1 k-point): 83 s on 16 vCPUs (Intel Xeon).", "Together these used 28 vCPU-minutes."]}}